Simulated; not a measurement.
{"formula": "Ca10Sn6F", "space_group": "I-42m", "property": "relaxed structure and formation energy", "method": {"name": "r²SCAN", "program": "dft", "known_error": "On alloys and other crystals with few anions or none in our tests, it missed measured formation enthalpies by 0.05 eV per atom and volumes by 1.5% on average. Its competing phases and elements may have used any of our builds. Put on one zero, their energies agreed within 0.13 meV per atom in nine of ten, but about one magnetic run in fifty ended in another state."}, "notes": ["A learned potential took the relaxation's first steps, and DFT finished it. No distortion of lower symmetry was looked for, except any that an order of spins or orbitals brings, so the crystal may be unstable against one.", "The values with spin–orbit coupling rest on a further run, with no atom moved. All the others leave it out.", "The hull is built from a list of measured and predicted phases of these elements, in the same method. Most of those were relaxed by a learned potential and then loosely by DFT, which in a few left the potential's cell as it was.", "The states at the Fermi level are averaged over about 0.1 eV.", "A label such as Ca1 counts that element's sites, in the structure's order.", "The formation energy is relative to fcc Ca, grey Sn and F₂ molecules.", "Our list of phases has no other structure of this formula, so none was compared."], "values": {"formation_energy_eV_per_atom": -1.072, "energy_above_hull_meV_per_atom": 5, "cohesive_energy_eV_per_atom": 3.5, "band_gap_eV": 0.0, "states_at_fermi_level_per_eV_per_atom": 0.67, "unenhanced_sommerfeld_coefficient_mJ_per_K2_per_mol_of_atoms": 1.58, "density_g_per_cm3": 3.74, "volume_Å3_per_atom": 29.61, "magnetic_order": "none", "formation_energy_with_spin_orbit_eV_per_atom": -1.075, "band_gap_with_spin_orbit_eV": 0.0, "states_at_fermi_level_with_spin_orbit_per_eV_per_atom": 0.6, "dimensions_of_bonding": 3, "is_polar": false, "nearest_neighbours_Å": {"Ca–F": 2.38, "Sn–Sn": 2.9, "Ca–Sn": 3.18}, "neighbours": {"Ca1": "6 Sn (4 at 3.23 and 2 at 3.76 Å) and 8 Ca (4 at 3.69 and 4 at 3.82 Å)", "Ca2": "1 F at 2.38 Å, 5 Sn (1 at 3.31, 2 at 3.33 and 2 at 3.42 Å) and 4 Ca (1 at 3.65, 1 at 3.71 and 2 at 3.82 Å)", "Ca3": "5 Sn (1 at 3.18, 2 at 3.24 and 2 at 3.42 Å) and 6 Ca at 3.65 to 4.17 Å", "Sn1": "10 Ca (8 at 3.42 and 2 at 3.76 Å)", "Sn2": "1 Sn at 2.90 Å and 8 Ca at 3.18 to 3.33 Å", "F": "4 Ca at 2.38 Å [FCa₄ tetrahedron, angles 102 to 113°]"}, "lowest_mixture_of_other_formulas": [{"formula": "Ca5Sn3F", "space_group": "I4/mcm", "share_of_atoms": 0.529, "formation_energy_eV_per_atom": -1.358, "structure_is_by_analogy": true}, {"formula": "Ca2Sn", "space_group": "Pnma", "share_of_atoms": 0.353, "formation_energy_eV_per_atom": -0.766, "structure_is_from": "the Materials Project"}, {"formula": "CaSn", "space_group": "Cmcm", "share_of_atoms": 0.118, "formation_energy_eV_per_atom": -0.75, "structure_is_from": "the Materials Project"}], "energy_above_that_mixture_meV_per_atom": 5}, "structure": {"cell": {"a": 8.176, "c": 15.057}, "sites": [["Ca", "4d", 0, 0.5, 0.25], ["Ca", "8i", 0.1603, 0.1603, 0.0993], ["Ca", "8i", 0.1775, 0.1775, 0.3917], ["Sn", "4c", 0, 0.5, 0], ["Sn", "8i", 0.1253, 0.1253, 0.7446], ["F", "2a", 0, 0, 0]], "relaxed_in": "r²SCAN", "before_relaxation": {"source": "a guess, made by putting other elements into another crystal's structure, and relaxing or resizing it with learned potentials", "space_group": "I-42m", "cell": {"a": 8.164, "c": 15.167}, "sites": [["Ca", "4d", 0, 0.5, 0.25], ["Ca", "8i", 0.1597, 0.1597, 0.0994], ["Ca", "8i", 0.1752, 0.1752, 0.3917], ["Sn", "4c", 0, 0.5, 0], ["Sn", "8i", 0.1253, 0.1253, 0.7466], ["F", "2a", 0, 0, 0]]}}, "notes_on_the_results": {"notes": ["The relaxed crystal is itself among the listed phases, one built by analogy with a form of Ca₁₀Si₆F.", "Weak moments appear on a coarse mesh of k-points, but not on the finest."]}, "run_times": {"relaxation_and_ground_state": ["The learned potential PET-MAD, first guess at the structure, which DFT may not use (17 atoms): 9 s on 4 vCPUs (AMD EPYC).", "r²SCAN single point, 2 runs (17 atoms): 18 s (5×5×5 k-mesh, light settings) and 36 s (16 k-points, spin-polarised) on 4 vCPUs (AMD EPYC).", "r²SCAN single point, 5 runs (17 atoms, spin-polarised): from 13 s (5×5×5 k-mesh, light settings) to 50 s (200 k-points) on 16 vCPUs (AMD EPYC), summing to 2.6 min.", "r²SCAN relaxation (17 atoms, 75 k-points, spin-polarised, 4 steps): 30 s on 16 vCPUs (AMD EPYC).", "r²SCAN single point with band energies (17 atoms, 5×5×5 k-mesh, bands at 61 k-points): 31 s on 16 vCPUs (AMD EPYC).", "r²SCAN single point with density of states (17 atoms, 75 k-points, 600-point k-mesh for the density of states): 29 s on 16 vCPUs (AMD EPYC).", "r²SCAN+SOC single point with density of states (17 atoms, 75 k-points, 600-point k-mesh for the density of states): 1.7 min on 16 vCPUs (AMD EPYC).", "Together these used 97 vCPU-minutes."]}}